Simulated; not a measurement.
{"formula": "BaNb2V2O11", "space_group": "R-3m", "property": "elastic stiffness", "method": {"name": "r²SCAN, from the stresses under strains of about 1% with the atoms relaxed, at 0 K", "program": "dft", "known_error": "In our tests of r²SCAN on semiconductors and insulators without moments, the bulk modulus was typically 6% from the measured one (167 crystals), and the shear modulus 4%, mostly too high (57)."}, "notes": ["The constants are the independent ones, in Voigt's notation, with x along a and y in the plane of a and b.", "The first three moduli are a polycrystal's, as Hill's means of Reuss's and Voigt's bounds, and they give the sound speeds and the Debye temperature. The hydrostatic bulk modulus is a single crystal's, in the limit of zero pressure. The minimum conductivity is Cahill's estimate of what vibrations alone would carry in the same solid fully disordered, at high temperature, and isn't the crystal's.", "An elastically stable crystal can still have unstable vibrations.", "The remaining notes are on the crystal's structure and ground state.", "In our tests on thirteen oxides of pentavalent V, the gap in r²SCAN was from 13% narrower than the measured one to 30% wider, and more often wider."], "structure": {"cell": {"a": 5.556, "c": 28.254}, "sites": [["Ba", "3a", 0, 0, 0], ["Nb", "6c", 0, 0, 0.1306], ["V", "6c", 0, 0, 0.3982], ["O", "6c", 0, 0, 0.3401], ["O", "9d", 0.5, 0, 0.5], ["O", "18h", 0.1616, 0.8384, 0.0831]], "relaxed_in": "r²SCAN", "starting_structure": "a calculated one from the Materials Project"}, "values": {"bulk_modulus_GPa": 92.4, "shear_modulus_GPa": 41.9, "young_modulus_GPa": 109, "poisson_ratio": 0.3, "elastically_stable": true, "elastic_constants_GPa": {"C11": 178, "C12": 81.7, "C13": 55.1, "C33": 119, "C44": 38.1, "C14": 11.3}, "density_g_per_cm3": 3.96, "hydrostatic_bulk_modulus_GPa": 89.5, "bulk_modulus_bounds_GPa": [89.5, 95.3], "shear_modulus_bounds_GPa": [40.2, 43.6], "universal_anisotropy_index": 0.5, "bulk_over_shear_modulus": 2.21, "young_moduli_along_x_y_z_GPa": [125, 125, 95.6], "linear_compressibilities_along_x_y_z_per_TPa": [2.58, 2.58, 6.01], "longitudinal_sound_speed_km_per_s": 6.12, "transverse_sound_speed_km_per_s": 3.25, "mean_sound_speed_km_per_s": 3.63, "debye_temperature_K": 432, "minimum_lattice_thermal_conductivity_W_per_m_K": 1.1}, "ground_state": {"method": "r²SCAN", "program": "dft", "energy_above_hull_meV_per_atom": 0, "magnetic_order": "none"}, "run_times": {"this_property": ["r²SCAN relaxation in a fixed cell for the elastic constants, 5 runs (16 atoms, 81 k-points): from 5 s (2 steps) to 42 s (8 steps) on 16 vCPUs, summing to 2.6 min."]}}